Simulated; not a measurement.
{"formula": "K3LiPd2O6", "space_group": "C2/m", "property": "band gap", "method": {"name": "HSE06, without phonons or spin–orbit coupling, but for the values that name the coupling", "program": "dft", "known_error": "We have no test on such crystals, and in our tests on nine compounds of Pd, Pt or Ir without moments, none an oxide, fluoride or chloride, HSE06 missed the measured gap by 0.3 eV on average, either way."}, "notes": ["If this gap lies between the filled and the empty d levels of Pd, excitations within that shell can absorb light far below it.", "HSE06's band edges were sought on its k-mesh, at points where the ground state's bands lie at or near their edges, and where its own levels pointed to a narrower gap. So a place that symmetry doesn't fix is usually taken from those bands, and is only rough.", "Coordinates of k are in the reciprocal axes of the conventional cell."], "values": {"band_gap_eV": 2.97, "gap_type": "indirect", "valence_top_at": "zone-boundary point k = (0, 1, 0)", "conduction_bottom_at": "near k = (0.27, 1, 0.23)", "least_direct_gap_eV": 3.09, "least_direct_gap_at": "near k = (0.1, 1, 0.07)", "band_gap_with_spin_orbit_eV": 2.96}, "structure": {"cell": {"a": 5.429, "b": 9.418, "c": 6.12, "beta": 107.2}, "sites": [["K", "2a", 0, 0, 0], ["K", "4g", 0, 0.3399, 0], ["Li", "2d", 0, 0.5, 0.5], ["Pd", "4h", 0, 0.1668, 0.5], ["O", "4i", 0.2102, 0, 0.6734], ["O", "8j", 0.2336, 0.3253, 0.6765]], "relaxed_in": "r²SCAN", "starting_structure": "a calculated one from the Alexandria database"}, "ground_state": {"method": "r²SCAN", "program": "dft", "energy_above_hull_meV_per_atom": 6, "band_gap_eV": 1.68, "magnetic_order": "none"}, "notes_on_the_results": {"notes": ["The gap with spin–orbit coupling is HSE06's, less the 0.01 eV that the coupling takes from the gap in r²SCAN on this structure."]}, "run_times": {"this_property": ["HSE06 single point with band energies (12 atoms, 80 k-points, bands at 7 k-points): 22 s on 16 vCPUs (Intel Xeon).", "r²SCAN+SOC single point with band energies (12 atoms, 80 k-points, with a search for the band edges over many further k-points): 17 s on 16 vCPUs (Intel Xeon).", "Together these used 10 vCPU-minutes.", "Of these, the runs added for a study of the band edges with spin–orbit coupling (methods run: r²SCAN+SOC) used 4.5 vCPU-minutes.", "A calculation may also rest on runs that weren't added for it."]}}